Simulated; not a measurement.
{"formula": "Cu2CdSnS4", "space_group": "I-42m", "property": "pair of antisites", "of": {"defect": "Cd and Cu on each other's sites", "charge": 0}, "method": {"name": "r²SCAN supercell, relaxed in a fixed cell", "program": "dft", "known_error": "It wasn't checked against measurement; in seven tests a larger cell changed it by up to 0.34 eV, and may change it by more where the two atoms aren't neighbours or leave their sites."}, "notes": ["Two nearby atoms of unlike elements, from among Cd, Cu and Sn, were exchanged in a supercell of 64 atoms that repeats every 11.2 Å, and all atoms were relaxed in the fixed cell.", "Only the neutral defect was calculated, though in a crystal with a gap a charged one may cost less.", "The values leave out spin–orbit coupling.", "The remaining notes are on the crystal's structure and ground state.", "The ground state's two gaps alone don't show whether spin–orbit coupling has inverted the bands.", "r²SCAN puts Cu's and Ag's filled d levels too high, so such a compound's gap is typically 0.6 to 1.1 eV too narrow, and can close."], "structure": {"cell": {"a": 5.582, "c": 10.882}, "sites": [["Cu", "4d", 0, 0.5, 0.25], ["Cd", "2a", 0, 0, 0], ["Sn", "2b", 0, 0, 0.5], ["S", "8i", 0.2416, 0.2416, 0.3603]], "relaxed_in": "r²SCAN", "starting_structure": "a calculated one from the Materials Project"}, "values": {"energy_to_exchange_two_nearby_atoms_eV": 0.26}, "ground_state": {"method": "r²SCAN", "program": "dft", "energy_above_hull_meV_per_atom": 6, "magnetic_order": "none"}, "notes_on_the_results": {"notes": ["The cheapest pair is Cd–Cu (3.90 Å), whose exchange takes 0.26 eV.", "The mean distance to the atoms that were nearest to each site goes from 2.54 to 2.33 Å with Cu on Cd's site (4 S) and from 2.31 to 2.53 Å with Cd on Cu's site (4 S).", "The crystal's gap in r²SCAN is 0.29 eV, and the swap leaves no level deep in it, and no free electrons or holes.", "A learned potential (PET-OMat) gave DFT its first guess, and found no other low minimum by pushing the atoms around this pair, leaving aside any in which it goes back. Further pairs were relaxed only with that potential, which puts Cd–Sn (3.95 Å) and Cu–Sn (3.90 Å) higher, though it can misrank them."]}, "run_times": {"this_property": ["The learned potential PET-OMat, relaxations of a supercell with an antisite pair (64 atoms, 3 defect positions): 49 s on 16 vCPUs (AMD EPYC).", "r²SCAN relaxation in a fixed cell, 2 runs (64 atoms, 2×2×2 k-mesh): 31 s (4 steps) and 45 s (5 steps) on 16 vCPUs (AMD EPYC).", "r²SCAN single point, 3 runs (64 atoms): from 40 s (2×2×2 k-mesh, spin-polarised) to 1.8 min (32 k-points) on 16 vCPUs, summing to 3.4 min.", "r²SCAN single point (8 atoms, 4×4×4 k-mesh): 6 s on 4 vCPUs (AMD EPYC).", "Together these used 88 vCPU-minutes.", "Its runs, timed or not, include those on the perfect crystal."]}}